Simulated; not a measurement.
{"formula": "YScZn3", "space_group": "C2/m", "property": "optical response and colour of a metal", "method": {"name": "r²SCAN", "program": "dft", "known_error": "In our tests on 21 metals, its reflectance near 633 nm missed the measured one by 4 percentage points in the median, but by 19 to 28 in copper, TiN and AuAl₂, and in an earlier test by 38 in VN."}, "notes": ["The spectrum is that of independent particles, without local fields or spin–orbit coupling. The free electrons' damping isn't calculated, but taken as 0.1 eV. The transitions between bands are smeared by 0.1 eV, and their lifetimes, which would smooth peaks and dips, are left out.", "A reflectance is a flat surface's at normal incidence, and the colour is that of its mirror reflection in daylight. They and ε are means over polarisations. The film is free-standing and has that mean ε, and the sunlight is AM1.5G. The sphere is far smaller than the wavelength, and a value for a range is a mean over photon energy.", "The lowest plasmon is taken as the first energy at which ε₁ rises through zero with an ε₂ under 2, or under 5 if that zero is sharp. The strongest peak of energy loss can lie far higher. Over 8 eV ε₁ often grazes zero, so the plasmon can be many eV wide, and another zero could have counted. Its energy hasn't been tested against measurement."], "values": {"unscreened_plasma_energy_of_free_electrons_eV": 2.75, "least_unscreened_plasma_energy_over_polarisations_eV": 2.09, "polarisation_of_plasmon_and_onset": "in the direction in which the crystal conducts best", "lowest_plasmon_eV": 12.73, "interband_onset_eV": null, "reflectance_percent": {"450 nm": 54, "550 nm": 60, "633 nm": 63, "650 nm": 63}, "permittivity_at_633_nm": {"ε1": -8.9, "ε2": 18}, "interband_ε2": {"0.5 eV": 38, "0.75 eV": 51, "1 eV": 53, "1.25 eV": 53, "1.5 eV": 34, "2 eV": 18, "3 eV": 9.8, "5 eV": 6.6}, "plasmonic_quality_−ε1/ε2_at_633_nm": 0.49, "colour_CIELAB": {"L*": 82, "a*": 0, "b*": 5, "C*": 5}, "sunlight_absorbed_by_an_opaque_piece_percent": 38, "daylight_through_a_10_nm_film_percent": 28, "width_of_hyperbolic_range_eV": 0.0, "absorption_of_a_small_sphere_in_water_um2_per_um3": {"400 to 700 nm": 20, "700 to 1350 nm": 3.9}, "mean_interband_ε2_from_800_to_2500_nm": 48}, "structure": {"cell": {"a": 17.163, "b": 4.304, "c": 5.435, "beta": 103.03}, "sites": [["Y", "4i", 0.0715, 0, 0.3038], ["Sc", "4i", 0.2764, 0, 0.3205], ["Zn", "4i", 0.1469, 0, 0.8569], ["Zn", "4i", 0.3241, 0, 0.8528], ["Zn", "4i", 0.4439, 0, 0.2418]], "relaxed_in": "r²SCAN", "starting_structure": "a calculated one from the Alexandria database"}, "ground_state": {"method": "r²SCAN", "program": "dft", "energy_above_hull_meV_per_atom": 89, "magnetic_order": "none"}, "notes_on_the_results": {"notes": ["The free electrons' plasma energy is 2.75 eV (3.3 along b, 2.7 nearly perpendicular to the ab plane and 2.1 at 6° from a). The plasmon is given for light polarised in the direction in which the crystal conducts best. That polarisation's ε₁ first rises through zero at 0.49 eV, but with an ε₂ of 43 that is too damped to count as a plasmon. The lowest zero that is sharp, or has little loss, is the plasmon at 12.73 eV.", "Up to 8 eV, the mean ε₂ of the transitions between bands has a local peak of 57 at 1.1 eV. For light polarised in the direction in which the crystal conducts best, the ε₂ of the transitions between bands is already over 1 at 0.3 eV, the lowest energy that is looked at, so no onset is given. A clear window, in which it stays under 1 just above the plasmon, is looked for only where the plasmon lies under 5 eV.", "At 633 nm, by axis, ε is −18 + 20i at 3° from a, −6.5 + 18i nearly perpendicular to the ab plane and −2.6 + 17i along b. Depending on the polarisation, the reflectance runs from 54 to 73%, a contrast of 19 points.", "The absorption of a small sphere of it in water has no strong, clear peak between 0.5 and 5 eV, but rises to 75 μm² per μm³ by 5 eV. The sphere's plasmon needs ε₁ near −3.5 and a small ε₂.", "From 3.77 eV to 4.60 eV, ε₁ is negative for one polarisation and positive for another, and that is the widest of several such stretches. But to count as hyperbolic it has to be larger in size than ε₂ in both, and no such range is 0.05 eV wide. Within that stretch it comes nearest at 4.28 eV, where ε is −1.7 + 5.7i at 20° from c and 1.3 + 8.9i along b."]}, "run_times": {"this_property": ["r²SCAN single point with independent-particle optics (10 atoms, 320 k-points, 80-point k-mesh for the optics, 137 bands, k·p interpolation between the k-points): 26 s on 16 vCPUs (AMD EPYC)."]}}